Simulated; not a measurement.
{"formula": "SrGa12O19", "space_group": "P6_3/mmc", "property": "large polarons", "method": {"name": "r²SCAN, by Fröhlich's model and Feynman's solution of it, from the band masses, the Born charges and the vibrations at Γ", "program": "dft", "known_error": "In our tests on six simple semiconductors and halides, the electrons' coupling lay within 20% of the value that follows from measurements in five (listed by Devreese, arXiv:cond-mat/0004497) and was half of it in CuCl (whose measured phonon we took from memory), and holes, edges of d or f bands and compounds of Pb, Bi or Po weren't tested."}, "notes": ["The remaining notes are on the crystal's structure and ground state.", "The gap in r²SCAN is typically 20 to 30% too narrow, by our tests."], "structure": {"cell": {"a": 5.799, "c": 22.78}, "sites": [["Sr", "2c", "1/3", "2/3", 0.25], ["Ga", "2a", 0, 0, 0], ["Ga", "2b", 0, 0, 0.25], ["Ga", "4f", "1/3", "2/3", 0.5273], ["Ga", "4f", "1/3", "2/3", 0.69], ["Ga", "12k", 0.1681, 0.3362, 0.1095], ["O", "4e", 0, 0, 0.1501], ["O", "4f", "1/3", "2/3", 0.0553], ["O", "6h", 0.8177, 0.6354, 0.25], ["O", "12k", 0.1554, 0.3108, 0.5526], ["O", "12k", 0.4955, 0.991, 0.1502]], "relaxed_in": "r²SCAN", "starting_structure": "a calculated one from the Materials Cloud three-dimensional crystals database, as copied in the data set Massive Atomic Diversity"}, "values": {"electron_frohlich_coupling": null, "electron_polaron_binding_meV": null, "electron_polaron_mass_m_e": null, "hole_frohlich_coupling": null, "hole_polaron_binding_meV": null, "hole_polaron_mass_m_e": null, "mean_longitudinal_polar_phonon_meV": null}, "ground_state": {"method": "r²SCAN", "program": "dft", "energy_above_hull_meV_per_atom": 0, "magnetic_order": "none"}, "notes_on_the_results": {"notes": ["A vibration at Γ is imaginary, at 45i cm⁻¹, so the crystal would distort. That vibration's kinetic energy is 89% Ga. The model can't be solved with that vibration. ε∞, which doesn't depend on the vibrations, is 3.88."]}, "run_times": {"this_property": ["r²SCAN DFPT Γ-point phonons, permittivity and Born charges with their ground state (64 atoms, 50 k-points, 72-point k-mesh for the field's response in a reduced basis): 75 min on 32 vCPUs (AMD EPYC).", "r²SCAN single point with band energies (64 atoms, 16 k-points, bands at 42 k-points): 46 s on 16 vCPUs (AMD EPYC).", "Together these used 40 vCPU-hours."]}}